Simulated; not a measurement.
{"molecule": "Ga(C5Me5)Me2", "what": "The cross section and rate for the ionisation of dimethyl(pentamethylcyclopentadienyl)gallium by electrons, with its polarisability, in the gas", "formula": "C12H21Ga", "ligands": {"C5Me5": "pentamethylcyclopentadienyl", "Me": "methyl"}, "about": "Each species is calculated as one molecule in vacuum, in its lowest form found. Molecules are chosen to fill series, and some have never been made.", "series": ["The ions of M(C5Me5)Me2, in the gas", "The ions of GaMe2X, in the gas", "The ions of Ga(C5Me5)Meₙ, in the gas"], "method": {"structure": "The lowest form found of the neutral, a singlet, from starts that the learned potential OrbMol-v2 proposed. It was relaxed in ωB97X-D3(BJ), in PySCF.", "cross_section": "The binary-encounter-Bethe (BEB) model of Kim and Rudd (Phys. Rev. A 50, 3954), a formula with no fitted constant, on the binding and kinetic energies of Hartree–Fock orbitals from PySCF 2.15.1. Those are in def2-TZVP. The level with the largest share (100%) of the orbital that ωB97X-D3(BJ)'s ion lacks is moved to ωB97M-V's vertical ionisation energy, as is any that lies above that, and the others keep Hartree–Fock's energies, which are often too deep. The rates depend strongly on those levels, so they're rougher than the peak. It's the total over all the ions that a collision gives, but leaves out excitation followed by autoionisation. Orbitals of like energies are listed together. Atoms beyond Ne have that basis uncontracted, and SBKJC core potentials, after Huo and Kim (Chem. Phys. Lett. 319, 576). Ionisation from those cores is left out.", "on_G₀W₀'s_levels": "The same sum, on ωB97X-D3(BJ)'s orbitals in that basis, with their binding energies from PySCF's G₀W₀ (density-fitted, by analytic continuation), and with no level moved. Each estimates a band of the photoelectron spectrum, without spin–orbit coupling, though beyond about 20 eV a real band often breaks up into satellites. Levels that DFT puts deeper than 40 eV only keep DFT's energies, and are marked so. A level's make-up is Löwdin's, in the free atoms' orbitals.", "dipole_and_polarisability": "ωB97M-V without its VV10 term, in PySCF, with all electrons in x2c-TZVPPall and diffuse functions. The polarisability is the electronic part alone, from the dipole in small static fields."}, "checks_against_measurements": ["On 13 measured peak cross sections of main-group molecules (etchants, CO2 and halides of Si, Ga, Ge and Sn), BEB on Hartree–Fock's levels is off by a mean of 1.54 Å² (20.6%), and it misses the limits that were set beforehand (20% in values, 50% in their differences, and 85% of those with the right sign). Its mean signed error is -9.8%, and its largest is 3.71 Å². Its differences between related molecules are 38% off, and 10 of the 11 that are clearly not zero have the right sign. On those 13, BEB on G₀W₀'s levels is off by 22.7%, and misses the limits too. On 7 more (alcohols, oxides of nitrogen and C2H2), which are too few to judge, the two are off by 12.5% and 20.6%, or 16.1% and 19.5% with a rough value for SiMe4.", "The rates, and the cross sections away from the peak, aren't checked.", "On 240 measured photoelectron bands up to 20 eV, of 50 small closed-shell molecules with no metal (matched in order), G₀W₀ is off by a mean of 0.24 eV (1.6%) and at most 1.0 eV, which passes the limit of 3% that was set beforehand. On 58 measured first bands of closed shells, many with heavy atoms, G₀W₀ is off by a mean of 0.15 eV (1.3%) and at most 0.5 eV, which passes the limit of 3% that was set beforehand. Radicals' aren't checked.", "On 16 measured polarisabilities (of hydrides, halides, three metallocenes and OsO4), ωB97M-V is off by a mean of 0.31 Å³ (3.6%), which passes the limit of 6% that was set beforehand, as do its trends. It had no case like this one, so this counts as unchecked."], "vertical_ionisation_energy_eV": {"ωB97M-V": 7.29, "PBE0-D3(BJ)": 7.16, "r²SCAN-D4": 7.06, "B2GP-PLYP-D3(BJ)": 7.31}, "Hartree–Fock_orbitals_[binding_eV,kinetic_eV,electrons]": [[7.7, 33.1, 4, "moved to the ionisation energy"], [10.3, 34.2, 2], [11.6, 30.9, 2], [12.7, 38.4, 4], [13.4, 37.0, 2], [13.7, 39.1, 2], [14.2, 27.8, 8], [14.5, 26.3, 4], [14.8, 26.8, 6], [15.1, 25.9, 2], [15.6, 24.4, 4], [15.8, 30.1, 4], [16.7, 32.1, 2], [17.0, 22.8, 2], [18.8, 34.6, 4], [22.7, 41.2, 4], [24.6, 37.2, 4], [25.9, 35.5, 4], [26.3, 36.9, 2], [28.2, 40.2, 4], [30.9, 297.0, 2], [31.1, 345.5, 8], [32.0, 92.2, 2], [122.3, 166.7, 6], [178.2, 88.6, 2], [305.2, 435.9, 24]], "BEB_cross_section_Å²": {"8 eV": 0.387, "10 eV": 1.5, "12 eV": 2.7, "15 eV": 5.22, "20 eV": 12.4, "30 eV": 22.8, "50 eV": 31.5, "70 eV": 33.3, "100 eV": 32.3, "200 eV": 25.6, "500 eV": 15.1, "1000 eV": 9.23}, "its_peak": {"eV": 73, "Å²": 33.3}, "BEB_rate_coefficient_for_Maxwellian_electrons_m³_per_s": {"kT = 2 eV": {"value": 1.7e-15, "with_the_methods'_highest_and_lowest_ionisation_energies": [1.7e-15, 2e-15]}, "kT = 3 eV": {"value": 9.5e-15, "with_the_methods'_highest_and_lowest_ionisation_energies": [9.4e-15, 1e-14]}, "kT = 5 eV": {"value": 5e-14, "with_the_methods'_highest_and_lowest_ionisation_energies": [5e-14, 5.2e-14]}, "kT = 10 eV": {"value": 2.4e-13, "with_the_methods'_highest_and_lowest_ionisation_energies": [2.4e-13, 2.4e-13]}}, "on_G₀W₀'s_levels": {"G₀W₀_levels_[binding_eV,kinetic_eV,electrons,make-up]": [[7.5, 35.5, 4, "82% C 2p"], [9.6, 36.6, 2, "73% C 2p"], [10.7, 32.6, 2, "75% C 2p"], [11.4, 39.3, 4, "82% C 2p"], [12.2, 40.0, 4, "84% C 2p"], [13.3, 28.6, 8, "59% C 2p, 37% H 1s"], [13.7, 27.6, 8, "60% C 2p, 36% H 1s"], [14.0, 26.3, 4, "60% C 2p, 34% H 1s"], [14.4, 24.9, 4, "65% C 2p, 30% H 1s"], [14.5, 31.3, 4, "65% C 2p, 24% H 1s"], [15.1, 32.7, 2, "76% C 2p"], [15.2, 23.8, 2, "74% C 2p"], [16.6, 34.7, 4, "70% C 2p"], [19.7, 43.7, 4, "41% C 2s, 35% C 2p"], [21.5, 48.8, 4, "48% C 2s, 36% H 1s"], [22.5, 38.4, 4, "46% C 2s, 28% H 1s"], [22.8, 40.3, 2, "53% C 2s, 29% H 1s"], [24.2, 138.2, 2, "41% C 2s, 31% Ga 3d"], [24.2, 179.6, 2, "44% Ga 3d, 32% C 2s"], [24.8, 222.5, 2, "59% Ga 3d, 24% C 2s"], [24.9, 249.4, 2, "68% Ga 3d"], [24.9, 331.6, 6, "93% Ga 3d"], [26.5, 42.0, 2, "68% C 2s, 20% C 2p"], [104.5, 165.6, 6, "100% Ga 3p", "DFT's"], [155.3, 87.9, 2, "99% Ga 3s", "DFT's"], [279.3, 435.5, 24, "99% C 1s", "DFT's"]], "BEB_cross_section_Å²": {"8 eV": 0.22, "10 eV": 1.26, "12 eV": 2.66, "15 eV": 6.43, "20 eV": 14.9, "30 eV": 26.7, "50 eV": 35.7, "70 eV": 37.3, "100 eV": 36.0, "200 eV": 28.4, "500 eV": 16.7, "1000 eV": 10.2}, "its_peak": {"eV": 70, "Å²": 37.3}, "BEB_rate_coefficient_for_Maxwellian_electrons_m³_per_s": {"kT = 2 eV": 1.7e-15, "kT = 3 eV": 1e-14, "kT = 5 eV": 5.7e-14, "kT = 10 eV": 2.7e-13}, "agreement": "Its first level, at 7.47 eV, is 2% above ωB97M-V's vertical ionisation energy. Its peak is 12% above that on Hartree–Fock's levels, and its rate at kT = 3 eV is 8% above theirs."}, "in_ωB97M-V": {"dipole_moment_D": 0.34, "mean_polarisability_Å³": 25.7}, "atoms_in_ωB97X-D3(BJ)_Å": "Ga 0.000 0.000 0.000; C -2.681 0.273 -1.526; C -1.359 0.981 -1.355; C -0.129 0.609 -2.072; C -0.022 -0.555 -3.027; C 0.755 1.723 -1.982; C 2.163 1.794 -2.502; C 0.113 2.756 -1.261; C 0.764 4.049 -0.854; C -1.169 2.317 -0.876; C -2.142 3.100 -0.040; H -3.178 0.589 -2.459; H -3.370 0.487 -0.694; H -2.558 -0.818 -1.575; H -0.487 -0.310 -3.998; H 1.027 -0.825 -3.221; H -0.525 -1.453 -2.640; H 2.270 2.606 -3.241; H 2.471 0.857 -2.989; H 2.881 2.004 -1.691; H 1.340 4.489 -1.685; H 1.466 3.908 -0.013; H 0.019 4.795 -0.538; H -3.062 2.531 0.156; H -1.707 3.380 0.935; H -2.432 4.037 -0.543; C 1.048 1.061 1.282; H 0.514 1.973 1.586; H 1.260 0.464 2.182; H 2.009 1.369 0.842; C -0.342 -1.934 0.235; H -0.444 -2.186 1.303; H 0.512 -2.512 -0.157; H -1.246 -2.283 -0.287", "run_times": ["ωB97X-D3(BJ) relaxations of a neutral species, with its vibrations, and its single points in four functionals and with spin–orbit coupling, and its ions at that structure, its Hartree–Fock orbitals and its dipole in small fields, in PySCF (34 atoms): 2,715 s on 16 vCPUs (AMD EPYC).", "ωB97X-D3(BJ) single points of a neutral and its cation, with the neutral's Hartree–Fock orbitals and G0W0 levels, in PySCF (34 atoms): 879 s on 16 vCPUs (AMD EPYC)."]}